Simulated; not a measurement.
{"material": "amorphous Hf₅₁Si₂₇Nb₂₂ oxide", "family": "amorphous high-κ oxides", "design": {"base": "Hf", "second": "Nb", "second_percent": 22, "third": "Si", "third_percent": 27, "fourth": null, "fourth_percent": 0, "nitrogen": 0}, "nominal_atomic_percent": {"Hf": 16.4, "Nb": 7.07, "O": 67.85, "Si": 8.68}, "method": "One cell of this glass, which learned potentials quenched from the melt and DFT then relaxed. One cell's values scatter about the glass's. Springs kept the hot anions from pairing. So fast a quench leaves more disorder than a real glass has, and the composition may really crystallise or unmix. VASP then calculated the cells in r²SCAN+rVV10 at one k-point, without spin. A cell counts as relaxed if no force is over 0.15 eV/Å. A learned potential proposes how the ions follow a strain or a field, and directions in which it slides are pinned. That can leave one cell's modulus a fifth too high. The moduli are Voigt's averages, an upper bound. Neighbours are counted within 1.32 times the cation's usual distance to its three nearest anions, and their means are over the cations. The mean bond length averages each kind of bond's median. The formation energy is from the elements' crystals and molecules, whose runs had their own cutoff and k-meshes, with no correction. The electrons' responses are plain r²SCAN's. The spectrum is of independent electrons on a finer mesh, with the empty bands raised by HSE06's shift. Tauc's line is fitted where α is 30,000 to 200,000 per cm, and no gap is given where it ends well below the cells' lowest transitions. The index is at 633 nm, from ε∞ in a finite field, with that spectrum's dispersion.", "check_against_measurements": {"summary": "Against measurements on dense films and bulk glasses of oxides and oxynitrides, this method's mean error, and its root-mean-square error in a change, were: density 1% low and 5% (45 cases); Young's modulus 18% low and 21% (29 cases); index 1% high and 3% (34 cases); dielectric constant κ 3% low and 37% (76 cases); Tauc gap 13% low and 23% (31 cases, and 1 with no value). Over amorphous materials of all sorts, they were 1% high and 2% for 50 bond lengths, and 1% high and 13% for 53 coordination numbers. No formation energy or thermal conductivity was compared.", "properties": {"density": {"bar": "met", "least_change_taken_as_resolved": "12%"}, "Young's modulus": {"bar": "missed, with an error in a change of 21% (23% among films), against a bar of 11% and 64% for predicting no change", "least_change_taken_as_resolved": "26%"}, "refractive index": {"bar": "missed, with an error in a change of 4.1% among films, against a bar of 3.5% and 19% for predicting no change", "least_change_taken_as_resolved": "7%"}, "dielectric constant κ": {"bar": "missed, with an error in a change of 37% (45% among films), against a bar of 15% and 90% for predicting no change", "least_change_taken_as_resolved": "57%"}, "Tauc gap": {"bar": "missed, with an error in a change of 23%, against a bar of 9% and 39% for predicting no change", "least_change_taken_as_resolved": "26%"}, "mean bond length": {"bar": "missed, with an error in a change of 2.7% among films, against a bar of 2% and 22% for predicting no change", "least_change_taken_as_resolved": "4%"}, "mean coordination number": {"bar": "missed, with an error in a change of 13% (15% among films), against a bar of 10% and 69% for predicting no change", "least_change_taken_as_resolved": "17%"}}}, "atoms_in_the_cell": {"Hf": 16, "Nb": 8, "O": 68, "Si": 8}, "density_g_per_cm3": 6.295, "youngs_modulus_gpa": 94.07, "mean_coordination": 5.438, "mean_bond_length_angstrom": 1.959, "formation_energy_ev_per_atom": -3.272, "bulk_modulus_gpa": 76.963, "shear_modulus_gpa": 36.284, "failures": [], "structure_from_the_learned_potential": {"cubic_cell_side_angstrom": 10.992, "positions_angstrom": {"Hf": [[0.852, 1.674, 9.166], [9.525, 6.866, 0.012], [6.999, 4.963, 0.661], [1.148, 0.602, 1.602], [8.972, 0.839, 7.143], [6.944, 7.787, 2.757], [10.378, 6.314, 4.093], [1.693, 3.914, 3.266], [4.355, 8.739, 5.692], [0.309, 9.001, 6.13], [1.676, 1.299, 6.093], [0.874, 9.053, 10.353], [8.569, 4.033, 8.791], [3.667, 9.308, 2.197], [6.031, 3.823, 6.762], [4.147, 2.136, 1.367]], "Nb": [[1.24, 5.132, 10.465], [7.008, 10.765, 1.311], [5.131, 0.933, 4.924], [5.072, 8.95, 9.82], [4.268, 5.963, 1.173], [4.076, 1.336, 8.743], [10.304, 8.994, 2.343], [8.129, 8.755, 8.025]], "O": [[4.098, 4.39, 6.908], [9.769, 1.954, 9.474], [8.196, 4.225, 2.094], [7.741, 10.613, 8.194], [3.625, 6.919, 5.255], [1.436, 4.74, 6.615], [7.709, 0.672, 2.921], [10.754, 8.437, 4.171], [0.724, 7.097, 10.392], [5.728, 9.441, 2.412], [7.824, 6.881, 1.17], [1.418, 5.977, 3.975], [3.286, 7.286, 2.62], [4.225, 9.065, 7.803], [10.474, 5.075, 0.101], [10.991, 1.411, 7.335], [2.403, 5.196, 0.94], [2.441, 5.206, 8.931], [3.551, 9.643, 4.118], [6.652, 5.256, 5.519], [7.88, 7.436, 6.649], [6.363, 8.135, 8.787], [4.937, 10.837, 9.449], [10.284, 7.095, 2.095], [10.077, 4.814, 5.394], [2.37, 2.668, 7.915], [5.78, 6.144, 2.293], [8.973, 0.5, 5.214], [5.013, 3.927, 1.176], [5.299, 5.903, 10.688], [5.764, 1.009, 0.906], [6.927, 4.779, 8.178], [2.864, 9.108, 9.734], [3.468, 1.98, 10.353], [0.875, 10.749, 5.313], [8.445, 0.501, 0.271], [4.294, 8.075, 0.507], [1.253, 9.471, 1.675], [8.303, 6.815, 4.104], [9.526, 2.445, 3.633], [6.245, 2.261, 5.428], [0.777, 0.283, 10.67], [6.541, 9.482, 10.96], [0.856, 9.22, 8.351], [2.337, 8.944, 6.507], [5.422, 2.355, 8.184], [8.2, 5.57, 10.166], [9.197, 7.986, 9.263], [10.971, 6.929, 6.222], [8.406, 9.225, 2.413], [2.04, 2.444, 1.907], [2.398, 0.193, 8.152], [3.103, 0.13, 1.465], [7.823, 3.106, 10.612], [4.51, 1.538, 3.26], [3.5, 4.849, 3.378], [10.097, 8.98, 0.398], [10.252, 4.97, 8.11], [10.763, 4.485, 2.777], [10.395, 0.103, 2.808], [6.097, 7.753, 4.723], [8.155, 2.625, 7.348], [5.763, 10.283, 5.505], [1.06, 3.278, 10.202], [1.542, 2.64, 4.687], [9.983, 2.437, 1.125], [3.724, 1.108, 6.152], [9.618, 9.609, 6.974]], "Si": [[9.556, 3.457, 2.379], [7.213, 6.722, 5.37], [8.963, 1.977, 10.901], [9.126, 0.887, 3.679], [3.022, 6.323, 3.932], [2.662, 4.311, 7.586], [2.574, 9.466, 8.084], [10.909, 5.337, 6.682]]}}, "structure_relaxed_by_dft": {"cubic_cell_side_angstrom": 10.902, "positions_angstrom": {"Hf": [[0.914, 1.633, 9.068], [9.416, 6.807, 0.017], [6.862, 4.937, 0.643], [1.084, 0.648, 1.601], [8.921, 0.855, 7.131], [6.844, 7.741, 2.729], [10.282, 6.261, 4.063], [1.677, 3.928, 3.151], [4.362, 8.65, 5.689], [0.323, 8.944, 6.068], [1.713, 1.321, 5.991], [0.806, 8.998, 10.255], [8.532, 4.052, 8.742], [3.57, 9.272, 2.237], [6.084, 3.74, 6.683], [4.095, 2.123, 1.316]], "Nb": [[1.198, 5.085, 10.355], [6.918, 10.669, 1.301], [5.146, 0.853, 4.833], [5.023, 8.788, 9.751], [4.169, 5.993, 1.17], [4.11, 1.276, 8.643], [10.193, 8.941, 2.338], [8.084, 8.691, 7.953]], "O": [[4.144, 4.324, 6.837], [9.712, 1.901, 9.366], [8.067, 4.19, 2.056], [7.696, 10.544, 8.195], [3.616, 6.814, 5.315], [1.48, 4.693, 6.527], [7.545, 0.686, 2.935], [10.654, 8.369, 4.147], [0.706, 7.035, 10.326], [5.629, 9.422, 2.437], [7.735, 6.825, 1.178], [1.409, 5.931, 3.964], [3.261, 7.253, 2.7], [4.203, 8.943, 7.773], [10.318, 4.979, 0.03], [0.046, 1.404, 7.241], [2.317, 5.163, 0.985], [2.461, 5.153, 8.866], [3.552, 9.642, 4.161], [6.652, 5.143, 5.385], [7.848, 7.352, 6.579], [6.349, 8.05, 8.693], [4.935, 10.679, 9.394], [10.203, 7.04, 2.068], [9.981, 4.772, 5.386], [2.395, 2.634, 7.816], [5.692, 6.076, 2.275], [8.87, 0.49, 5.205], [4.947, 3.924, 1.065], [5.195, 5.997, 10.56], [5.701, 1.006, 0.821], [6.928, 4.819, 8.046], [2.813, 8.996, 9.679], [3.391, 1.903, 10.218], [0.922, 10.666, 5.219], [8.374, 0.469, 0.272], [4.164, 8.02, 0.59], [1.216, 9.415, 1.708], [8.237, 6.771, 4.032], [9.38, 2.457, 3.63], [6.266, 2.155, 5.352], [0.75, 0.272, 10.587], [6.46, 9.298, 0.024], [0.819, 9.175, 8.267], [2.334, 8.843, 6.46], [5.459, 2.329, 8.166], [8.06, 5.575, 10.064], [9.203, 7.942, 9.175], [0.009, 6.884, 6.192], [8.289, 9.177, 2.415], [2.009, 2.457, 1.807], [2.408, 0.173, 8.069], [3.04, 0.162, 1.465], [7.759, 3.078, 10.499], [4.486, 1.544, 3.203], [3.5, 4.794, 3.378], [9.967, 8.932, 0.409], [10.27, 4.939, 8.1], [10.636, 4.474, 2.744], [10.244, 0.125, 2.8], [6.026, 7.649, 4.687], [8.09, 2.651, 7.28], [5.795, 10.142, 5.533], [1.063, 3.236, 10.113], [1.534, 2.606, 4.541], [9.9, 2.404, 1.122], [3.765, 1.095, 6.102], [9.542, 9.564, 6.906]], "Si": [[9.43, 3.442, 2.359], [7.171, 6.629, 5.31], [8.893, 1.94, 10.786], [8.979, 0.9, 3.675], [3.019, 6.244, 3.982], [2.705, 4.274, 7.508], [2.549, 9.365, 8.033], [10.868, 5.295, 6.639]]}}, "run_times": ["melt and quench on the learned potential PET-MAD-S 1.6 (with VASP's single points, to correct its pressure), 6 runs (96 to 103 atoms): 4,176 to 7,255 s each on 4 vCPUs (AMD EPYC, Intel Xeon).", "r²SCAN+rVV10 relaxation in VASP, 6 runs (96 to 103 atoms): 424 to 1,623 s each on 16 vCPUs (AMD EPYC).", "r²SCAN response to a field in VASP, 4 runs (99 to 103 atoms): 2,412 to 3,460 s each on 16 vCPUs (AMD EPYC).", "r²SCAN+rVV10 force constants in VASP, 4 runs (99 to 103 atoms): 585 to 2,006 s each on 16 vCPUs (AMD EPYC).", "r²SCAN+rVV10 elastic constants in VASP, 6 runs (96 to 103 atoms): 807 to 1,933 s each on 16 vCPUs (AMD EPYC, Intel Xeon).", "HSE06 levels in VASP, 4 runs (99 to 103 atoms): 205 to 342 s each on 16 vCPUs (AMD EPYC).", "r²SCAN optical spectrum in VASP, 4 runs (99 to 103 atoms): 750 to 971 s each on 16 vCPUs (AMD EPYC).", "r²SCAN response to a field in VASP (again, by damped steps, as the Born charges had missed their sum rule) (103 atoms): 3,386 s on 16 vCPUs (AMD EPYC)."]}